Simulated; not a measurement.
{"formula": "Ti3SbN", "space_group": "Cmcm", "property": "orbital make-up of the electronic states", "method": {"name": "r²SCAN, with Löwdin's projections of the states", "program": "our DFT code", "known_error": "In our tests on 61 crystals, our DFT code and VASP agreed within 0.05 eV on a centre and 1 point on a share nine times in ten, but another choice of orbitals often changes a share by 10 to 60% of itself, and typically moves a centre by 0.1 eV, or by 0.3 for an early metal's d and 0.7 for a metal's p."}, "notes": ["Our DFT code projects the states on free atoms' orbitals, made orthogonal by Löwdin's method, and our own script averages over energy, so counts and shares are approximate.", "A shell's centre is the mean energy of the middle 80% of its filled states, over all its element's atoms, and its marks are the means around their 10% and 90% points. Its count includes its share of the bonds, so a formally empty shell has one too.", "What a shell has below the lowest energy that is counted, as in the 2s bands of N, O and F, is left out, so its count can be short.", "Energies are from the Fermi level, and states are counted down to −12 eV, or −17 for Sb 5s. A shell may have gaps between its marks, so its centre is a mean and needn't be a level. Weight in a distant band can pull a mark far out, and the centre too.", "Densities of states are of both spins, and are converged to about 5%, except beside narrow peaks and in dips. Those at the Fermi level are averaged over about 0.1 eV, so beside a steep edge they take in its tail.", "The rest of the states lies in shells that aren't named, such as most elements' outer s, or in no orbital, as between the atoms. Most metals' empty p shells aren't projected on, so their neighbours' counts and shares take in part of that weight.", "These states are calculated without spin–orbit coupling, which would split Sb 5p."], "values": {"filled_shells": {"Ti 3d": {"electrons_per_atom": 2.9, "centre_eV": -2.18, "lower_mark_eV": -5.8, "upper_mark_eV": -0.3}, "Sb 5s": {"electrons_per_atom": 1.5, "centre_eV": -10.8, "lower_mark_eV": -11.8, "upper_mark_eV": -7.6}, "Sb 5p": {"electrons_per_atom": 3.7, "centre_eV": -4.16, "lower_mark_eV": -6.2, "upper_mark_eV": -2.2}, "N 2p": {"electrons_per_atom": 4.2, "centre_eV": -5.43, "lower_mark_eV": -6.4, "upper_mark_eV": -4.1}}, "states_at_the_fermi_level_per_eV_per_atom": 0.76, "mean_states_per_eV_per_atom_in_ranges_from_the_fermi_level": {"−1.5 to 0 eV": 0.62, "−0.3 to 0 eV": 0.58, "0 to 0.3 eV": 0.74, "0 to 1.5 eV": 0.88}, "shares_at_the_fermi_level_percent": {"Ti 3d": 87, "Sb 5p": 5, "N 2p": 1, "Sb 5s": 1, "the rest": 6}, "states_at_the_fermi_level_per_eV_per_atom_of_its_element": {"Ti 3d": 1.1, "Sb 5s": 0.019, "Sb 5p": 0.19, "N 2p": 0.056}}, "structure": {"cell": {"a": 3.266, "b": 11.089, "c": 8.194}, "sites": [["Ti", "4c", 0, 0.0373, 0.25], ["Ti", "8f", 0, 0.3831, 0.0435], ["Sb", "4c", 0, 0.7443, 0.25], ["N", "4a", 0, 0, 0]], "relaxed_in": "r²SCAN", "starting_structure": "a calculated one, made by putting other elements into a structure from the Materials Project or the Crystallography Open Database and relaxing it with the learned potential PET-OMat"}, "ground_state": {"method": "r²SCAN", "program": "our DFT code", "energy_above_hull_meV_per_atom": 13, "magnetic_order": "none"}, "notes_on_the_results": {"notes": ["Within 1.5 eV of the Fermi level the density of states, per eV and atom and averaged over about 0.1 eV, is highest (1.23) at +1.05 eV. Within 1.5 eV of the Fermi level it is lowest (0.49) at −0.25 eV."]}, "run_times": {"this_property": ["Our DFT code, r²SCAN single point with density of states (10 atoms, 605 k-points, 3,528-point k-mesh for the density of states): 47 s on 16 vCPUs (AMD EPYC)."]}}